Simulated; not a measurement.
{"material": "HfO2 with Y on 6.25% of the cation sites, Ti on 3.12% of the cation sites and compensating vacancies on 1.56% of the O sites, stress-free", "series": ["Fluorite oxides with 2 Y on cation sites, 1 Ti on cation sites and 1 anion vacancy, in a cell of 32 formula units, stress-free: the host changes", "HfO2 with 2 X on cation sites, 1 Ti on cation sites and 1 anion vacancy, in a cell of 32 formula units, stress-free: the element X changes", "HfO2 with 2 Y on cation sites, 1 X on cation sites and 1 anion vacancy, in a cell of 32 formula units, stress-free: the element X changes", "HfO2 with 2n Y on cation sites, n Ti on cation sites and n anion vacancies, in a cell of 32 formula units, stress-free: the number n changes"], "method": "Plane-wave PAW DFT in our DFT code, with static nuclei, in a neutral periodic cell of 32 formula units, Hf29Y2TiO63. Structures were searched with the learned potential PET-MAD, which also proposed the steps, and relaxed on r²SCAN+rVV10's forces at the k-point (¼, ¼, ¼). Values in r²SCAN, PBEsol and LDA are each relaxed again in that functional, on its own lattice, and HSE06's are single points on the r²SCAN+rVV10 structures. Energies, gaps and charges are taken on four k-points that include Γ, after a search for lower electronic states, which also tries spin in the main method, and in the others if the gap is narrow. A gap is between the last filled and the first empty level there, a defect's included. The smooth cutoff is centred at 570 eV, or 510 eV in HSE06. The cell's edges are free and its angles held, but for the monoclinic phase's own. The polar phase's long axis is a, its polar and spacer layers alternate along b, and its polar axis is c. Space groups are those of the pure oxides. Each phase was tested for a plateau by relaxing its atoms further, towards 0.001 eV/Å, and then its cell if they moved, and any fall of over 0.5 meV per formula unit was kept. The cations are in one fixed quasi-random arrangement. Coordinations are Hoppe's effective ones, with their weighted bond lengths. PET-MAD tried each compensating vacancy or guest anion on each site in turn, separately in each stress-free phase. The search for the tetragonal phase leans against forms in which Hf and Zr lose their eighth bond, and of two searches for a sevenfold phase, one that keeps it whole is preferred to one that half collapses. Two cells' levels are lined up by the mean electrostatic potential at their O atoms. There is no vibrational, surface or interface energy.", "known_errors": ["The checks against measurements give mean differences, for r²SCAN+rVV10 unless another method is named. Our marks were set beforehand. A value's is in brackets, and changes between compositions or stresses have to be within 50% of their size, with 80% going the right way.", "The polar phase's lattice constants, against measured ones of HfO2 with Ce, Y or Zr and of ZrO2: 0.6% off on 16 values (mark 1%). This met our marks.", "The HSE06 gap, against a film of Hf0.5Zr0.5O2: 6% too high on 1 value (mark 10%). This met our marks.", "The tetragonal phase's energy over the monoclinic's at 0 K, against the heats of that change in hot HfO2 and ZrO2: 28% too high on 2 values (mark 30%); the change is 98% off. This missed our marks.", "Whether the dopants with which one lab found a high remanent polarisation (Y, La, Sr, Ba, Nd, Sm and Er) favour polar over monoclinic HfO2, at 6.25%, more than those with a low one (Al, Ga, In, Mg, Co and Ni): 42 of 42 pairs go the right way. This met our marks. The order within either group wasn't tested.", "Which way HfO2's phases move with more Y, Sr, Ba, Mg or Ce, against experiment: 5 of 6 go the right way. This met our marks. The wrong one is Mg's.", "Other dopants weren't checked, nor the effects of vacancies or strain.", "VASP's r²SCAN+rVV10 differs by 6% on 23 energies (of 36 meV per formula unit on average).", "In undoped crystals, on 33 energies (of 47 meV per formula unit on average), the differences from the RPA are 6% for r²SCAN+rVV10, 33% for r²SCAN, 13% for PBEsol, 35% for LDA and 50% for HSE06.", "A doped cell's stress-free phases are searched twice, the second time harder. So a lower form may remain.", "Another quasi-random arrangement of the dopants changed 84 energies between phases by 24% on average, and 28 meV per formula unit at most."], "doubts": ["Some of these results are doubtful; see the notes after them."], "energy_over_the_polar_phase_meV_per_formula_unit": {"monoclinic (P2₁/c)": {"r²SCAN+rVV10": -40.6, "r²SCAN": -57.1, "PBEsol": -55.9, "LDA": -44.5, "HSE06": -65.9, "methods_agree_on_the_sign": "yes"}, "antipolar orthorhombic (Pbca)": {"r²SCAN+rVV10": -18.8, "r²SCAN": -14.6, "PBEsol": -13.3, "LDA": -14.1, "HSE06": -11.2, "methods_agree_on_the_sign": "yes"}, "tetragonal (P4₂/nmc)": {"r²SCAN+rVV10": 24.8, "r²SCAN": 28.7, "PBEsol": 23.3, "LDA": 13.3, "HSE06": 24.0, "methods_agree_on_the_sign": "yes"}, "non-polar orthorhombic (Pbcn)": {"r²SCAN+rVV10": 83.4, "r²SCAN": 40.7, "PBEsol": 77.0, "HSE06": 17.9, "methods_agree_on_the_sign": "yes among these, but there is no value in LDA"}}, "lowest_of_these": {"r²SCAN+rVV10": "monoclinic", "r²SCAN": "monoclinic", "PBEsol": "monoclinic", "LDA": "monoclinic", "HSE06": "monoclinic"}, "r²SCAN+rVV10_over_the_polar_phase_in_two_other_quasi_random_arrangements_searched_once_meV_per_formula_unit": [{"monoclinic": -33.6, "antipolar": -15.7, "tetragonal": 17.5, "Pbcn": 74.5}, {"monoclinic": -37.5, "antipolar": -16.9, "tetragonal": 25.5, "Pbcn": 65.6}], "changes": {"from": "HfO2, stress-free", "the monoclinic (P2₁/c) phase's energy over the polar phase's, in meV per formula unit": {"r²SCAN+rVV10": 3.6, "r²SCAN": 4.6, "PBEsol": 4.9, "LDA": 5.1, "HSE06": 3.4, "methods_agree_on_the_sign": "yes"}, "the antipolar orthorhombic (Pbca) phase's energy over the polar phase's, in meV per formula unit": {"r²SCAN+rVV10": 1.0, "r²SCAN": 1.4, "PBEsol": 3.4, "LDA": 4.5, "HSE06": 2.2, "methods_agree_on_the_sign": "too close to tell"}, "the tetragonal (P4₂/nmc) phase's energy over the polar phase's, in meV per formula unit": {"r²SCAN+rVV10": -56.5, "r²SCAN": -54.0, "PBEsol": -52.0, "LDA": -55.0, "HSE06": -53.2, "methods_agree_on_the_sign": "yes"}, "the non-polar orthorhombic (Pbcn) phase's energy over the polar phase's, in meV per formula unit": {"r²SCAN+rVV10": 17.5, "r²SCAN": 20.3, "PBEsol": 14.4, "HSE06": 22.0, "methods_agree_on_the_sign": "yes among these, but there is no value in LDA"}, "the polar phase's gap, in eV": {"r²SCAN+rVV10": -1.93, "r²SCAN": -1.95, "PBEsol": -1.7, "LDA": -1.67, "HSE06": -1.82, "methods_agree_on_the_sign": "yes"}, "the polar phase's last filled and first empty levels, in eV": {"HSE06": [0.04, -1.78]}}, "phases": {"polar orthorhombic (Pca2₁)": {"search": "PET-MAD relaxed 91 starts, of which 91 kept this phase, and r²SCAN+rVV10 refined 18.", "r²SCAN+rVV10": {"a_b_c_A": [5.231, 5.04, 5.069], "volume_per_cation_site_A3": 33.41, "by_element": {"Y": {"coordination": 6.8, "bond_A": 2.266, "bader_charge_e": 2.25}, "Hf": {"coordination": 6.7, "bond_A": 2.129, "bader_charge_e": 2.73}, "Ti": {"coordination": 5.7, "bond_A": 1.987, "bader_charge_e": 2.32}, "O": {"coordination": 3.4, "bond_A": 2.128, "bader_charge_e": -1.36}}, "mean_anion_shifts_from_fluorite_A": {"tetragonal_along_a": 0.331, "polar_along_c": 0.266, "antipolar_along_c": 0.264}, "rms_shift_from_the_pure_phase_A": 0.11}, "r²SCAN": {"a_b_c_A": [5.246, 5.052, 5.084]}, "PBEsol": {"a_b_c_A": [5.227, 5.038, 5.067]}, "LDA": {"a_b_c_A": [5.18, 4.998, 5.023]}, "gap_eV": {"r²SCAN+rVV10": 3.05, "r²SCAN": 3.03, "PBEsol": 2.68, "LDA": 2.7, "HSE06": 4.32}, "lowest_sites_found": [{"what": "anion vacancy", "bonded_sites": ["Hf", "Hf", "Ti"], "nearest_dopant_A": 2.0}]}, "monoclinic (P2₁/c)": {"search": "PET-MAD relaxed 91 starts, of which 91 kept this phase, and r²SCAN+rVV10 refined 18.", "r²SCAN+rVV10": {"a_b_c_A": [5.27, 5.119, 5.187], "angles_deg": [90.0, 90.0, 99.2], "volume_per_cation_site_A3": 34.53, "by_element": {"Y": {"coordination": 6.7, "bond_A": 2.254, "bader_charge_e": 2.24}, "Hf": {"coordination": 6.6, "bond_A": 2.124, "bader_charge_e": 2.72}, "Ti": {"coordination": 5.4, "bond_A": 1.969, "bader_charge_e": 2.31}, "O": {"coordination": 3.4, "bond_A": 2.124, "bader_charge_e": -1.36}}}, "r²SCAN": {"a_b_c_A": [5.3, 5.141, 5.188], "angles_deg": [90.0, 90.0, 99.4]}, "PBEsol": {"a_b_c_A": [5.278, 5.123, 5.18], "angles_deg": [90.0, 90.0, 99.6]}, "LDA": {"a_b_c_A": [5.222, 5.075, 5.144], "angles_deg": [90.0, 90.0, 99.5]}, "gap_eV": {"r²SCAN+rVV10": 3.04, "r²SCAN": 3.02, "PBEsol": 2.67, "LDA": 2.68, "HSE06": 4.29}, "last_filled_and_first_empty_levels'_shifts_from_the_polar_phase_eV": {"HSE06": [0.03, 0.0]}, "lowest_sites_found": [{"what": "anion vacancy", "bonded_sites": ["Hf", "Hf", "Ti"], "nearest_dopant_A": 2.1}]}, "antipolar orthorhombic (Pbca)": {"search": "PET-MAD relaxed 91 starts, of which 91 kept this phase, and r²SCAN+rVV10 refined 18.", "r²SCAN+rVV10": {"a_b_c_A": [5.229, 5.019, 5.052], "volume_per_cation_site_A3": 33.14, "by_element": {"Y": {"coordination": 6.8, "bond_A": 2.265, "bader_charge_e": 2.25}, "Hf": {"coordination": 6.7, "bond_A": 2.128, "bader_charge_e": 2.73}, "Ti": {"coordination": 5.6, "bond_A": 1.966, "bader_charge_e": 2.35}, "O": {"coordination": 3.4, "bond_A": 2.126, "bader_charge_e": -1.36}}}, "r²SCAN": {"a_b_c_A": [5.239, 5.034, 5.067]}, "PBEsol": {"a_b_c_A": [5.226, 5.018, 5.05]}, "LDA": {"a_b_c_A": [5.184, 4.975, 5.004]}, "gap_eV": {"r²SCAN+rVV10": 3.62, "r²SCAN": 3.62, "PBEsol": 3.23, "LDA": 3.24, "HSE06": 4.89}, "last_filled_and_first_empty_levels'_shifts_from_the_polar_phase_eV": {"HSE06": [-0.15, 0.41]}, "lowest_sites_found": [{"what": "anion vacancy", "bonded_sites": ["Hf", "Hf", "Hf", "Ti"], "nearest_dopant_A": 2.2}]}, "tetragonal (P4₂/nmc)": {"search": "PET-MAD relaxed 91 starts, of which 91 kept this phase, and r²SCAN+rVV10 refined 18.", "r²SCAN+rVV10": {"a_b_c_A": [5.073, 5.142, 5.072], "volume_per_cation_site_A3": 33.08, "by_element": {"Y": {"coordination": 7.7, "bond_A": 2.316, "bader_charge_e": 2.26}, "Hf": {"coordination": 6.7, "bond_A": 2.137, "bader_charge_e": 2.74}, "Ti": {"coordination": 4.4, "bond_A": 1.887, "bader_charge_e": 2.32}, "O": {"coordination": 3.3, "bond_A": 2.136, "bader_charge_e": -1.37}}, "rms_shift_from_the_pure_phase_A": 0.2, "share_of_Hf_and_Zr_with_eight_bonds_of_those_that_vacancies_allow": 0.83}, "r²SCAN": {"a_b_c_A": [5.082, 5.168, 5.086]}, "PBEsol": {"a_b_c_A": [5.069, 5.135, 5.072]}, "LDA": {"a_b_c_A": [5.028, 5.075, 5.028]}, "gap_eV": {"r²SCAN+rVV10": 4.07, "r²SCAN": 4.09, "PBEsol": 3.64, "LDA": 3.6, "HSE06": 5.37}, "last_filled_and_first_empty_levels'_shifts_from_the_polar_phase_eV": {"HSE06": [-0.12, 0.93]}, "lowest_sites_found": [{"what": "anion vacancy", "bonded_sites": ["Hf", "Hf", "Hf", "Hf"], "nearest_dopant_A": 4.0}]}, "non-polar orthorhombic (Pbcn)": {"search": "PET-MAD relaxed 91 starts, of which 91 kept this phase, and r²SCAN+rVV10 refined 18.", "r²SCAN+rVV10": {"a_b_c_A": [5.677, 4.945, 5.211], "volume_per_cation_site_A3": 36.57, "by_element": {"Y": {"coordination": 5.9, "bond_A": 2.228, "bader_charge_e": 2.26}, "Hf": {"coordination": 5.7, "bond_A": 2.079, "bader_charge_e": 2.73}, "Ti": {"coordination": 4.7, "bond_A": 1.897, "bader_charge_e": 2.3}, "O": {"coordination": 2.9, "bond_A": 2.077, "bader_charge_e": -1.37}}}, "r²SCAN": {"a_b_c_A": [5.732, 4.935, 5.238]}, "PBEsol": {"a_b_c_A": [5.685, 4.943, 5.209]}, "gap_eV": {"r²SCAN+rVV10": 3.76, "r²SCAN": 3.76, "PBEsol": 3.39, "HSE06": 5.03}, "last_filled_and_first_empty_levels'_shifts_from_the_polar_phase_eV": {"HSE06": [-0.36, 0.35]}, "lowest_sites_found": [{"what": "anion vacancy", "bonded_sites": ["Hf", "Hf", "Ti"], "nearest_dopant_A": 2.0}]}}, "r²SCAN+rVV10_structure_of_the_polar_phase": {"cell_A": [[10.461, 0.0, 0.0], [0.0, 10.079, 0.0], [0.0, 0.0, 10.139]], "fractional_positions": {"Y": "0.0126 0.0048 0.0008; 0.5075 0.5031 0.5000", "Hf": "0.0173 0.0091 0.4978; 0.9883 0.2458 0.2489; 0.9842 0.2415 0.7476; 0.0201 0.5083 0.0010; 0.0147 0.5080 0.5017; 0.9783 0.7459 0.2496; 0.9819 0.7402 0.7493; 0.2355 0.0111 0.2509; 0.2326 0.0079 0.7447; 0.2603 0.2327 0.9829; 0.2666 0.2432 0.4943; 0.2352 0.5102 0.7481; 0.2678 0.7415 0.9991; 0.2660 0.7471 0.5060; 0.5186 0.0064 0.0030; 0.5173 0.0036 0.5029; 0.5018 0.2320 0.2560; 0.4863 0.2387 0.7513; 0.5139 0.5066 0.9988; 0.4819 0.7395 0.2498; 0.4862 0.7407 0.7510; 0.7397 0.0071 0.2517; 0.7348 0.0084 0.7511; 0.7694 0.2438 0.0014; 0.7701 0.2408 0.5009; 0.7309 0.5103 0.2492; 0.7331 0.5079 0.7497; 0.7664 0.7359 0.9954; 0.7636 0.7389 0.5006", "Ti": "0.2170 0.5391 0.2646", "O": "0.1420 0.1537 0.1265; 0.1213 0.1489 0.3734; 0.1323 0.1455 0.6205; 0.1234 0.1485 0.8659; 0.0955 0.4123 0.1819; 0.1827 0.4200 0.4243; 0.0696 0.4096 0.6777; 0.1861 0.4089 0.9277; 0.1305 0.6527 0.1310; 0.1131 0.6495 0.3748; 0.1317 0.6453 0.6247; 0.1177 0.6415 0.8765; 0.0697 0.9129 0.1974; 0.1879 0.9157 0.4341; 0.0669 0.9085 0.6772; 0.1899 0.9039 0.9210; 0.3846 0.1337 0.1246; 0.3735 0.0977 0.3745; 0.3838 0.1105 0.6217; 0.3684 0.0983 0.8728; 0.4129 0.3402 0.3942; 0.3229 0.3465 0.6677; 0.4276 0.3388 0.9303; 0.3722 0.5924 0.1310; 0.3518 0.6167 0.3704; 0.3769 0.6132 0.6310; 0.3684 0.6054 0.8769; 0.3210 0.8467 0.1739; 0.4373 0.8357 0.4322; 0.3222 0.8455 0.6786; 0.4389 0.8358 0.9348; 0.6416 0.1407 0.1266; 0.6220 0.1391 0.3792; 0.6354 0.1448 0.6266; 0.6146 0.1441 0.8788; 0.5621 0.4038 0.1737; 0.6831 0.3974 0.4164; 0.5715 0.4043 0.6899; 0.6835 0.4103 0.9329; 0.6271 0.6435 0.1231; 0.6195 0.6485 0.3703; 0.6342 0.6469 0.6285; 0.6185 0.6431 0.8751; 0.5651 0.9137 0.1856; 0.6868 0.9105 0.4330; 0.5662 0.9117 0.6832; 0.6837 0.9105 0.9324; 0.8825 0.1145 0.1322; 0.8718 0.1069 0.3759; 0.8852 0.1034 0.6249; 0.8614 0.1139 0.8709; 0.8279 0.3505 0.1768; 0.9373 0.3396 0.4294; 0.8209 0.3423 0.6758; 0.9397 0.3389 0.9319; 0.8828 0.6061 0.1238; 0.8658 0.6034 0.3742; 0.8821 0.6052 0.6243; 0.8687 0.5959 0.8741; 0.8171 0.8419 0.1738; 0.9327 0.8390 0.4306; 0.8160 0.8398 0.6805; 0.9284 0.8271 0.9240"}}, "notes_on_the_results": {"doubts": ["In LDA, the Pbcn phase relaxed to a structure nearer to the polar phase. It ended 0.10 Å rms from the pure polar phase, with 0 atoms over 0.7 Å from its sites, and 5% of the way to another variant of it."]}, "run_times": ["one phase's search with PET-MAD, and its r²SCAN+rVV10 relaxations in our DFT code, 20 runs (95 atoms): 399 to 4,091 s each on 8 vCPUs (AMD EPYC, AMD EPYC 9755, Intel Xeon).", "tighter r²SCAN+rVV10 relaxations of the phases in our DFT code, 15 runs (95 atoms): 60 to 147 s each on 8 vCPUs (AMD EPYC, Intel Xeon).", "r²SCAN+rVV10 single points in our DFT code, with a search for lower electronic states and Bader charges (95 atoms): 1,980 s on 8 vCPUs (Intel Xeon).", "the phases, bands and saddle relaxed again in r²SCAN, in our DFT code, with steps from PET-MAD (95 atoms): 2,081 s on 8 vCPUs (Intel Xeon).", "tighter r²SCAN relaxations of the phases in our DFT code (95 atoms): 286 s on 8 vCPUs (Intel Xeon).", "r²SCAN single points in our DFT code, with a search for lower electronic states (95 atoms): 979 s on 8 vCPUs (Intel Xeon).", "the phases, bands and saddle relaxed again in PBEsol, in our DFT code, with steps from PET-MAD (95 atoms): 2,211 s on 8 vCPUs (AMD EPYC).", "tighter PBEsol relaxations of the phases in our DFT code (95 atoms): 388 s on 8 vCPUs (Intel Xeon).", "PBEsol single points in our DFT code, with a search for lower electronic states (95 atoms): 231 s on 8 vCPUs (Intel Xeon).", "the phases, bands and saddle relaxed again in LDA, in our DFT code, with steps from PET-MAD (95 atoms): 2,742 s on 8 vCPUs (Intel Xeon).", "tighter LDA relaxations of the phases in our DFT code (95 atoms): 337 s on 8 vCPUs (Intel Xeon).", "LDA single points in our DFT code, with a search for lower electronic states (95 atoms): 165 s on 8 vCPUs (AMD EPYC).", "HSE06 single points in our DFT code, with a search for lower electronic states (95 atoms): 3,545 s on 16 vCPUs (Intel Xeon).", "r²SCAN+rVV10 single points in our DFT code, with a search for lower electronic states, 3 runs (95 atoms): 172 to 481 s each on 8 vCPUs (AMD EPYC, Intel Xeon).", "HSE06 single points in our DFT code, with a search for lower electronic states (95 atoms): 84 s on one H100."]}